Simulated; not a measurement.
{"formula": "Rh2AuIn4", "space_group": "R-3m", "property": "electric field gradients and quadrupole couplings", "method": {"name": "r²SCAN", "program": "dft", "known_error": "These runs use's own PAW data, which differ from the ground state's."}, "notes": ["The gradients are for atoms at rest. Vzz is the tensor's principal value of largest size. A coupling is the size of eQVzz/h, for the isotope's tabulated quadrupole moment Q (Stone, IAEA, INDC(NDS)-0833, 2021). A site's number counts its element's sites in the structure's order.", "Spin–orbit coupling is left out, which can move the gradients at and beside Au and In. In our tests it moved some heavy elements' by next to nothing, and Bi's in Bi₂Se₃ by over half.", "At Rh, In1 and In2, a coarser mesh of k-points may change the gradient by up to a quarter, or by 0.04 × 10²¹ V/m² where it is small."], "structure": {"cell": {"a": 4.194, "c": 28.955}, "sites": [["Rh", "6c", 0, 0, 0.0967], ["Au", "3a", 0, 0, 0], ["In", "6c", 0, 0, 0.196], ["In", "6c", 0, 0, 0.3877]], "relaxed_in": "r²SCAN", "starting_structure": "a calculated one from the Alexandria database"}, "values": {"sites": {"Rh": {"Vzz_1e21_V_per_m2": -9.39, "asymmetry": 0.0}, "Au": {"Vzz_1e21_V_per_m2": -40.6, "asymmetry": 0.0, "Vzz_axis": "along c (towards a neighbouring Rh)", "isotope": "197Au", "quadrupole_coupling_size_MHz": 537, "highest_NQR_line_MHz": 268}, "In1": {"Vzz_1e21_V_per_m2": -4.63, "asymmetry": 0.0, "isotope": "115In", "quadrupole_coupling_size_MHz": 86.4, "highest_NQR_line_MHz": 14.4}, "In2": {"Vzz_1e21_V_per_m2": 7.89, "asymmetry": 0.0, "isotope": "115In", "quadrupole_coupling_size_MHz": 147, "highest_NQR_line_MHz": 24.6}}}, "ground_state": {"method": "r²SCAN", "program": "dft", "energy_above_hull_meV_per_atom": 110, "magnetic_order": "none"}, "notes_on_the_results": {"notes": ["By Löwdin's projections in the DFT code, Au's d orbitals hold 9.64 electrons, and dxy + dx²−y² − (dxz + dyz)/2 − dz² is +0.03, with z along the axis of Vzz. These counts move charge from anions to cations, so they compare only between sites with like neighbours, and to about 0.03 electron. A positive imbalance makes Vzz more positive, but uneven p orbitals, which aren't counted, often outweigh it.", "The gradient at Au is less sure than the known error says. Those of linear gold(I) were 11 to 38% too small, and those of square-planar gold(III) up to 1.9 mm/s off, most of all where the measured one is near zero."]}, "run_times": {"this_property": ["r²SCAN single point with electric field gradients (7 atoms, 3,267 k-points): 41 s on 4 vCPUs (Intel Xeon).", "r²SCAN single point with electric field gradients on a coarser k-mesh as a check (7 atoms, 1,350 k-points): 24 s on 4 vCPUs (Intel Xeon).", "r²SCAN single point (7 atoms, 722 k-points): 30 s on 4 vCPUs (Intel Xeon).", "Together these used 6.3 vCPU-minutes."]}}